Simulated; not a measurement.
{"formula": "Ca2Hf3O8", "space_group": "C2/m", "property": "large polarons", "method": {"name": "r²SCAN, by Fröhlich's model and Feynman's solution of it, from the band masses, the Born charges and the vibrations at Γ", "program": "dft", "known_error": "In our tests on six simple semiconductors and halides, the electrons' coupling lay within 20% of the value that follows from measurements in five (listed by Devreese, arXiv:cond-mat/0004497) and was half of it in CuCl (whose measured phonon we took from memory), and holes, edges of d or f bands and compounds of Pb, Bi or Po weren't tested."}, "notes": ["Spin–orbit coupling is left out. Where the edge is made of the p, d or f levels of Hf, it can change a mass severalfold, and the other values change with the mass.", "Masses are in electron masses, at the polar phonons' energy from each band edge, and α is the Fröhlich coupling. The model leaves out short-range forces, which can trap a carrier whatever its α.", "Here k is in the reciprocal vectors of the cell that is given.", "The remaining notes are on the crystal's structure and ground state.", "The gap in r²SCAN is typically 20 to 30% too narrow, by our tests."], "caution": "The crystal's structure or ground state is in some doubt; see the notes after the results.", "values": {"electron_frohlich_coupling": 3.0, "electron_polaron_binding_meV": 225, "electron_polaron_mass_m_e": 2.0, "hole_frohlich_coupling": null, "hole_polaron_binding_meV": null, "hole_polaron_mass_m_e": null, "mean_longitudinal_polar_phonon_meV": 72}, "structure": {"cell": {"a": 11.298, "b": 6.449, "c": 5.379, "beta": 110.98}, "sites": [["Ca", "4i", 0.2796, 0, 0.8479], ["Hf", "2a", 0, 0, 0], ["Hf", "4h", 0, 0.2639, 0.5], ["O", "4i", 0.1012, 0, 0.4127], ["O", "4i", 0.396, 0, 0.5654], ["O", "8j", 0.1099, 0.2192, 0.8969]], "relaxed_in": "r²SCAN", "starting_structure": "a calculated one, made by putting other elements into a structure from the Materials Project or the Crystallography Open Database and relaxing it with the learned potential PET-OMat"}, "ground_state": {"method": "r²SCAN", "program": "dft", "energy_above_hull_meV_per_atom": 62, "magnetic_order": "none"}, "notes_on_the_results": {"notes": ["ε∞ is 3.60 and ε₀ is 14.6, and 1/ε∞ − 1/ε₀, as a mean over directions, is 0.209. The longitudinal polar modes that screen most lie between 50 and 83 meV.", "Electrons, at the zone-boundary point k = (0, 0, 0.5): the conductivity mass is 1.0, and α uses ⟨√m⟩² = 1.1. Summed over the polar modes, α is 3.00, and with a mean phonon of 72 meV the length √(ħ/2mω) is 7.0 Å. The polaron is bound by 225 meV, and its mass is 2.0. By direction and band, the masses run from about 0.64 to 2.2 or more, so one mass stands for them only roughly.", "Holes, at a point near k = (0, 0.55, 0): the conductivity mass is 1.9, and α uses ⟨√m⟩² = 2.6. Summed over the polar modes, α is 4.58, and with a mean phonon of 73 meV the length √(ħ/2mω) is 4.5 Å. The polaron is bound by 356 meV, and its mass is 6.6. By direction and band, the masses run from about 1.4 to 9.6 or more, so one mass stands for them only roughly. So heavy a carrier, with so short a length, may really be a small polaron, which this model doesn't describe. None of these numbers for the holes counts as a value, since in r²SCAN another valley at a point near k = (0.3, 0, −0.37), or a flat stretch of the band, lies within 0.05 eV of their edge, and the model leaves that out.", "The remaining notes are on the crystal's structure and ground state.", "Learned potentials relaxed some other structures of this formula and put them higher, and DFT didn't calculate them, so one may still be lower."]}, "run_times": {"this_property": ["r²SCAN DFPT Γ-point phonons, permittivity and Born charges with their ground state (13 atoms, 60 k-points, 60-point k-mesh for the density and further k-points of its own for the field's response): 42 s on 16 vCPUs (AMD EPYC).", "r²SCAN single point with band energies, 2 runs (13 atoms, 60 k-points): 8 s (bands at 196 k-points) and 10 s (bands at 105 k-points) on 16 vCPUs (AMD EPYC).", "r²SCAN single point with band energies, 4 runs (13 atoms, 60 k-points): from 7 s (bands at 10 k-points) to 9 s (bands at 25 k-points) on 4 vCPUs (AMD EPYC), summing to 32 s.", "Together these used 18 vCPU-minutes."]}}